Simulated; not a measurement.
{"formula": "LaCoRhAs2", "space_group": "P4/nmm", "property": "plasma frequency and Fermi velocity", "method": {"name": "r²SCAN", "program": "The DFT code and BoltzTraP2 26.3.1", "known_error": "In our tests on 28 metals, its plasma frequencies missed the measured ones by 13% in the median and were mostly too high, most of all in the magnets Fe and FeSn, at 1.7 and 2.6 times the measured."}, "notes": ["BoltzTraP2 interpolated the bands from 720 irreducible k-points. The sums over the Fermi surface are at 300 K, without spin–orbit coupling. The plasma frequency is Drude's, unscreened. All electrons are taken to have one mean free path λ, which isn't calculated. Correlations that make electrons heavier are left out.", "These are the figures of the magnetic order that is given, and can change much with that order.", "The remaining notes are on the crystal's structure and ground state.", "r²SCAN puts the magnetic metals Cr, Fe and Co too low in energy beside many of their compounds, so one that has been made can seem unstable, most of all where that element is among its competing phases.", "r²SCAN can give a metal moments that are too large, or that the real one lacks, and can choose the wrong order."], "caution": "The crystal's structure or ground state is in some doubt; see the notes after the results.", "values": {"plasma_frequency_eV": 3.97, "rms_fermi_velocity_1e5_m_per_s": 4.71, "resistivity_times_mean_free_path_1e-16_ohm_m2": 15.9, "lowest_plasma_frequency_eV": 2.58, "highest_plasma_frequency_eV": 4.51, "resistivity_times_mean_free_path_along_best_axis_1e-16_ohm_m2": 12.8, "resistivity_times_mean_free_path_along_worst_axis_1e-16_ohm_m2": 30.8, "spin_polarisation_of_current_percent": 26}, "structure": {"origin_choice": 2, "cell": {"a": 4.304, "c": 9.689}, "sites": [["La", "2c", 0.25, 0.25, 0.2451], ["Co", "2a", 0.75, 0.25, 0], ["Rh", "2c", 0.25, 0.25, 0.6206], ["As", "2b", 0.75, 0.25, 0.5], ["As", "2c", 0.25, 0.25, 0.8813]], "relaxed_in": "r²SCAN", "starting_structure": "a calculated one from the Open Quantum Materials Database"}, "ground_state": {"method": "r²SCAN", "program": "dft", "energy_above_hull_meV_per_atom": 82, "magnetic_order": "ferromagnetic", "kind_of_order_is_decided_in_this_method": false}, "notes_on_the_results": {"notes": ["The plasma frequency is 4.51 eV in the ab plane and 2.58 along c, with a root mean square of 3.97.", "The resistivity times λ is 12.8 × 10⁻¹⁶ Ω m² in the ab plane and 30.8 along c, with a harmonic mean of 15.9.", "The mean plasma frequency is 3.16 eV for the majority spin and 2.41 eV for the minority spin, which add in squares. In these sums the two spins have 0.21 and 0.28 states per eV and atom, with root-mean-square velocities of 5.72 and 3.77 × 10⁵ m/s. With one relaxation time, the current's spin polarisation is 26%, in favour of the majority spin.", "The remaining notes are on the crystal's structure and ground state.", "Another structure of this formula, one built by analogy with a form of LaNiRhAs₂, in space group P4/nmm too but with its atoms arranged differently, lies 52 meV per atom below the crystal.", "The magnetic order is undecided, since the lowest states are too close to rank with confidence."]}, "run_times": {"this_property": ["r²SCAN single point with band energies, 8 runs (10 atoms, 512 k-points, spin-polarised): from 11 s (bands at 50 k-points) to 56 s (bands at 360 k-points) on 16 vCPUs, summing to 4.8 min.", "BoltzTraP2, band interpolation and Boltzmann transport, 4 runs (10 atoms, 13 bands): from 6 s (50 irreducible k-points) to 12 s (720 irreducible k-points) on 4 vCPUs (AMD EPYC), summing to 33 s.", "Together these used 80 vCPU-minutes."]}}